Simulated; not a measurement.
{"formula": "Fe7Co", "space_group": "Immm", "property": "vacancy", "of": {"defect": "Co vacancy", "charge": 0}, "method": {"name": "r²SCAN supercell, relaxed in a fixed cell", "program": "dft", "known_error": "In 25 pure metals the vacancy's energy was 0.3 eV from the measured one on average and up to 1.1 eV off; no alloy or metallic compound was checked, and of magnetic compounds only two oxides, whose O vacancies were 0.3 and 0.9 eV too high."}, "notes": ["It is in a ferromagnetic supercell of 64 atoms that repeats every 9.4 Å.", "In the compound the chemical potential of Co is at most its element's, and wherever it is lower, the vacancy costs less by as much.", "The remaining notes are on the crystal's structure and ground state.", "r²SCAN puts the magnetic metals Cr, Fe and Co too low in energy beside many of their compounds, so one that has been made can seem unstable, most of all where that element is among its competing phases.", "r²SCAN can give a metal moments that are too large, or that the real one lacks, and can choose the wrong order."], "values": {"formation_energy_with_its_atom_put_in_its_element_eV": 2.55, "the_same_with_no_atom_moved_eV": 2.9, "element_as": "ferromagnetic fcc Co (space group Fm-3m, lower in r²SCAN than its usual form)", "change_of_net_moment_muB": -1.0}, "structure": {"cell": {"a": 2.846, "b": 4.043, "c": 16.128}, "sites": [["Fe", "2a", 0, 0, 0], ["Fe", "4i", 0, 0, 0.2501], ["Fe", "4j", 0.5, 0, 0.1258], ["Fe", "4j", 0.5, 0, 0.3768], ["Co", "2c", 0.5, 0.5, 0]], "relaxed_in": "r²SCAN", "starting_structure": "a calculated one from the Alexandria database"}, "ground_state": {"method": "r²SCAN", "program": "dft", "energy_above_hull_meV_per_atom": 3, "magnetic_order": "ferromagnetic"}, "notes_on_the_results": {"notes": ["Relaxing moves the nearest atoms: 12 Fe by between 0.12 Å inwards and 0.04 Å outwards; 2 Co by 0.04 Å outwards.", "A learned potential (PET-OMat) gave DFT its first guess, and found no other low minimum by pushing the atoms around this vacancy."]}, "run_times": {"this_property": ["The learned potential PET-OMat, relaxations of a supercell with a vacancy (63 atoms, 1 defect position): 26 s on 16 vCPUs (Intel Xeon).", "r²SCAN relaxation in a fixed cell, 2 runs (3×3×3 k-mesh, spin-polarised, 4 steps): 3.2 min (64 atoms) and 5.9 min (63 atoms) on 16 vCPUs (Intel Xeon).", "r²SCAN single point, 3 runs (spin-polarised): from 67 s (63 atoms, 3×3×3 k-mesh) to 9.2 min (63 atoms, 192 k-points) on 16 vCPUs (Intel Xeon), summing to 12 min.", "r²SCAN single point (8 atoms, 216 k-points, spin-polarised): 44 s on 4 vCPUs (Intel Xeon).", "Together these used 5.8 vCPU-hours.", "Its runs, timed or not, include those on the perfect crystal, but not any shared ones behind its element's energy."]}}